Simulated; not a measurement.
{"formula": "Ba2RhPtSn4", "space_group": "Amm2", "property": "optical response and colour of a metal", "method": {"name": "r²SCAN", "program": "dft", "known_error": "In our tests on 21 metals, its reflectance near 633 nm missed the measured one by 4 percentage points in the median, but by 19 to 28 in copper, TiN and AuAl₂, and in an earlier test by 38 in VN."}, "notes": ["The spectrum is that of independent particles, without local fields or spin–orbit coupling. The free electrons' damping isn't calculated, but taken as 0.1 eV. The transitions between bands are smeared by 0.1 eV, and their lifetimes, which would smooth peaks and dips, are left out.", "A reflectance is a flat surface's at normal incidence, and the colour is that of its mirror reflection in daylight. They and ε are means over polarisations. The film is free-standing and has that mean ε, and the sunlight is AM1.5G. The sphere is far smaller than the wavelength, and a value for a range is a mean over photon energy. The dip is the lowest clear local minimum from 390 to 750 nm, and its place is only rough.", "The lowest plasmon is taken as the first energy at which ε₁ rises through zero with an ε₂ under 2, or under 5 if that zero is sharp. The strongest peak of energy loss can lie far higher. Over 8 eV ε₁ often grazes zero, so the plasmon can be many eV wide, and another zero could have counted. Its energy hasn't been tested against measurement."], "structure": {"cell": {"a": 7.733, "b": 4.412, "c": 12.744}, "sites": [["Ba", "2a", 0, 0, 0], ["Ba", "2b", 0.5, 0, 0.1064], ["Rh", "2a", 0, 0, 0.2701], ["Pt", "2b", 0.5, 0, 0.8345], ["Sn", "4c", 0.1941, 0, 0.7185], ["Sn", "4c", 0.2986, 0, 0.385]], "relaxed_in": "r²SCAN", "starting_structure": "a calculated one from the Open Quantum Materials Database"}, "values": {"unscreened_plasma_energy_of_free_electrons_eV": 4.09, "least_unscreened_plasma_energy_over_polarisations_eV": 3.17, "polarisation_of_plasmon_and_onset": "along a", "lowest_plasmon_eV": 11.75, "interband_onset_eV": null, "reflectance_percent": {"450 nm": 41, "550 nm": 40, "633 nm": 40, "650 nm": 40}, "permittivity_at_633_nm": {"ε1": 2.7, "ε2": 11}, "dip_in_reflectance": {"wavelength_nm": 490, "reflectance_percent": 39}, "interband_ε2": {"0.5 eV": 37, "0.75 eV": 24, "1 eV": 19, "1.25 eV": 14, "1.5 eV": 12, "2 eV": 11, "3 eV": 12, "5 eV": 6.6}, "colour_CIELAB": {"L*": 69, "a*": 1, "b*": -1, "C*": 2}, "sunlight_absorbed_by_an_opaque_piece_percent": 50, "daylight_through_a_10_nm_film_percent": 37, "width_of_hyperbolic_range_eV": 0.0, "absorption_of_a_small_sphere_in_water_um2_per_um3": {"400 to 700 nm": 17, "700 to 1350 nm": 9.7}, "mean_interband_ε2_from_800_to_2500_nm": 20}, "ground_state": {"method": "r²SCAN", "program": "dft", "energy_above_hull_meV_per_atom": 3, "magnetic_order": "none"}, "notes_on_the_results": {"notes": ["The free electrons' plasma energy is 4.09 eV (4.6 along a, 4.3 along b and 3.2 along c). The plasmon is given for light polarised along a, where the crystal conducts best. That polarisation's ε₁ first rises through zero at 1.55 eV, but with an ε₂ of 12 that is too damped to count as a plasmon. The lowest zero that is sharp, or has little loss, is the plasmon at 11.75 eV.", "For light polarised along a, the ε₂ of the transitions between bands is already over 1 at 0.3 eV, the lowest energy that is looked at, so no onset is given. A clear window, in which it stays under 1 just above the plasmon, is looked for only where the plasmon lies under 5 eV.", "At 633 nm, depending on the polarisation, it reflects 42% along a, 40% along b and 38% along c, a contrast of 4 points.", "The absorption of a small sphere of it in water has no strong, clear peak between 0.5 and 5 eV, but rises to 71 μm² per μm³ by 5 eV. The sphere's plasmon needs ε₁ near −3.5 and a small ε₂.", "From 3.06 eV to 5.20 eV, ε₁ is negative for one polarisation and positive for another, and that is the widest of several such stretches. But to count as hyperbolic it has to be larger in size than ε₂ in both, and no such range is 0.05 eV wide. Within that stretch it comes nearest at 4.48 eV, where ε is −2.9 + 8.0i along a, −1.5 + 8.9i along b and 2.8 + 7.2i along c."]}, "run_times": {"this_property": ["r²SCAN single point with independent-particle optics (8 atoms, 300 k-points, 137 bands, k·p interpolation between the k-points): 2.8 min on 4 vCPUs (AMD EPYC)."]}}